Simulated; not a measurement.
{"formula": "La2Co12Si7", "space_group": "P-6", "property": "electric field gradients and quadrupole couplings", "method": {"name": "r²SCAN", "program": "dft", "known_error": "In our tests on 74 crystals, none a known magnet or with a U, 83 quadrupole couplings lay typically 10% from the measured ones, but small ones can be far off, and in four salts with nearly degenerate d orbitals Fe's Mössbauer splittings were mostly 1.6 to 3 times too large."}, "notes": ["The gradients are for atoms at rest. Vzz is the tensor's principal value of largest size. A coupling is the size of eQVzz/h, for the isotope's tabulated quadrupole moment Q (Stone, IAEA, INDC(NDS)-0833, 2021). A site's number counts its element's sites in the structure's order.", "The remaining notes are on the crystal's structure and ground state.", "r²SCAN puts the magnetic metals Cr, Fe and Co too low in energy beside many of their compounds, so one that has been made can seem unstable, most of all where that element is among its competing phases.", "r²SCAN can give a metal moments that are too large, or that the real one lacks, and can choose the wrong order."], "caution": "Some of these results are doubtful; see the notes after them.", "values": {"sites": {"La1": {"Vzz_1e21_V_per_m2": 3.87, "asymmetry": 0.14, "isotope": "139La", "quadrupole_coupling_size_MHz": 19.3, "highest_NQR_line_MHz": 4.12}, "La2": {"Vzz_1e21_V_per_m2": -5.97, "asymmetry": 0.18, "isotope": "139La", "quadrupole_coupling_size_MHz": 29.8, "highest_NQR_line_MHz": 6.36}, "Co1": {"Vzz_1e21_V_per_m2": -3.11, "asymmetry": 0.75, "Vzz_axis": "at right angles to c", "isotope": "59Co", "quadrupole_coupling_size_MHz": 31.6, "highest_NQR_line_MHz": 6.37}, "Co2": {"Vzz_1e21_V_per_m2": -2.39, "asymmetry": 0.01, "Vzz_axis": "at right angles to c", "isotope": "59Co", "quadrupole_coupling_size_MHz": 24.3, "highest_NQR_line_MHz": 5.2}, "Co3": {"Vzz_1e21_V_per_m2": 1.55, "asymmetry": 0.83, "isotope": "59Co", "quadrupole_coupling_size_MHz": 15.8, "highest_NQR_line_MHz": 3.13}, "Co4": {"Vzz_1e21_V_per_m2": -3.19, "asymmetry": 0.95, "isotope": "59Co", "quadrupole_coupling_size_MHz": 32.4, "highest_NQR_line_MHz": 6.27}, "Si1": {"Vzz_1e21_V_per_m2": 1.88, "asymmetry": 0.11}, "Si2": {"Vzz_1e21_V_per_m2": -2.39, "asymmetry": 0.52}, "Si3": {"Vzz_1e21_V_per_m2": -1.72, "asymmetry": 0.7}}}, "structure": {"cell": {"a": 9.156, "c": 3.758}, "sites": [["La", "1a", 0, 0, 0], ["La", "1d", "1/3", "2/3", 0.5], ["Co", "3j", 0.105, 0.3884, 0], ["Co", "3j", 0.3929, 0.1977, 0], ["Co", "3k", 0.0403, 0.7591, 0.5], ["Co", "3k", 0.5652, 0.1301, 0.5], ["Si", "1e", "2/3", "1/3", 0], ["Si", "3j", 0.0503, 0.6162, 0], ["Si", "3k", 0.2772, 0.0379, 0.5]], "relaxed_in": "r²SCAN", "starting_structure": "a calculated one from the Alexandria database"}, "ground_state": {"method": "r²SCAN", "program": "dft", "energy_above_hull_meV_per_atom": 80, "magnetic_order": "antiferromagnetic"}, "notes_on_the_results": {"notes": ["By Löwdin's projections, Co1's d orbitals hold 7.95 electrons, and dxy + dx²−y² − (dxz + dyz)/2 − dz² is −0.04, with z along the axis of Vzz; Co2's d orbitals hold 8.02 electrons, and dxy + dx²−y² − (dxz + dyz)/2 − dz² is 0.00, with z along the axis of Vzz; Co4's d orbitals hold 7.88 electrons, and dxy + dx²−y² − (dxz + dyz)/2 − dz² is −0.04, with z along the axis of Vzz. These counts move charge from anions to cations, so they compare only between sites with like neighbours, and to about 0.03 electron. A positive imbalance makes Vzz more positive, but uneven p orbitals, which aren't counted, often outweigh it.", "At La1, La2, Si1, Si2 and Si3, a coarser mesh of k-points may change the gradient by up to a quarter, or by 0.04 × 10²¹ V/m² where it is small.", "The gradients are those of the magnetic state, whose order, uneven filling of the orbitals or slight distortion can give a site a gradient or an asymmetry that the structure's symmetry forbids. Where it makes a site's atoms differ, the largest is given. Vzz runs from −3.11 to −2.37 at Co1, from −2.39 to −1.59 at Co2, from +0.57 to +1.55 at Co3, from −2.39 to −2.21 at Si2 and from −1.72 to −1.66 at Si3. An NQR line leaves out the hyperfine field of that order, which would split it.", "Where the asymmetry is near 1, Vzz's sign and axis say little.", "The remaining notes are on the crystal's structure and ground state.", "In its magnetic order, a distortion shifts atoms by up to 0.02 Å, which is averaged out in the structure that is given."]}, "run_times": {"this_property": ["r²SCAN single point with electric field gradients, 2 runs (42 atoms, spin-polarised): 4.5 min (96 k-points) and 14 min (192 k-points) on 16 vCPUs (AMD EPYC).", "r²SCAN single point (42 atoms, 234 k-points, spin-polarised): 38 min on 16 vCPUs (Intel Xeon).", "Together these used 15 vCPU-hours."]}}